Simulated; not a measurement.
{"formula": "BaAg4Sb2", "space_group": "P4_2/mnm", "property": "Mössbauer parameters", "of": {"nucleus": "121Sb"}, "method": {"name": "r²SCAN", "program": "dft", "known_error": "In our tests its isomer shifts missed 16 measured ones by 0.5 mm/s on average, and its quadrupole couplings missed 83 measured ones of various elements, three of them Sb's, by 10% in the median."}, "notes": ["The parameters are for atoms at rest. Velocities are for the γ ray of 37.13 keV. The coupling is eQVzz, for the ground level's tabulated quadrupole moment Q of −543 mb (Stone, IAEA, INDC(NDS)-0833, 2021).", "The isomer shift is against InSb, from the density at the nucleus by a straight line that is fitted to the measured shifts of 16 sites. In our tests that line put InSb itself at +0.47 mm/s, and not at zero. How well it ranks similar crystals hasn't been tested.", "Spin–orbit coupling is left out, which can move the gradients at and beside Sb. In our tests it moved some heavy elements' by next to nothing, and Bi's in Bi₂Se₃ by over half."], "structure": {"cell": {"a": 8.629, "c": 4.571}, "sites": [["Ba", "2a", 0, 0, 0], ["Ag", "8i", 0.1508, 0.5861, 0], ["Sb", "4f", 0.2815, 0.2815, 0]], "relaxed_in": "r²SCAN", "starting_structure": "a calculated one from the Alexandria database"}, "values": {"sites": {"Sb": {"isomer_shift_mm_per_s": 0.65, "quadrupole_coupling_mm_per_s": 12.91, "Vzz_1e21_V_per_m2": -29.4, "asymmetry": 0.58, "Vzz_axis": "at right angles to c"}}}, "ground_state": {"method": "r²SCAN", "program": "dft", "energy_above_hull_meV_per_atom": 46, "magnetic_order": "none"}, "notes_on_the_results": {"notes": ["By Löwdin's projections, Sb's valence shell holds 1.64 s and 4.05 p electrons, of which the p orbital along the axis of Vzz holds 1.47 electrons, and the two across it 1.29 each on average. These counts move charge from anions to cations, so they compare only between sites with like neighbours, and to about 0.03 electron. In our tests an imbalance of under 0.2 electron followed the gradient poorly. In a few test crystals an s electron was worth about −19 mm/s of shift, and a p electron +1.", "The remaining notes are on the crystal's structure and ground state.", "Another structure of this formula, one built by analogy with a form of SrAg₄Sb₂, in space group R-3m, lies 23 meV per atom below the crystal."]}, "run_times": {"this_property": ["r²SCAN single point with electric field gradients (14 atoms, 576 k-points): 28 s on 16 vCPUs (Intel Xeon).", "r²SCAN single point with electric field gradients (14 atoms, 252 k-points): 32 s on 4 vCPUs (Intel Xeon).", "r²SCAN single point (14 atoms, 252 k-points): 52 s on 4 vCPUs (Intel Xeon).", "Together these used 13 vCPU-minutes."]}}